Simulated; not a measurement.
{"formula": "PbCr3(BO3)4", "space_group": "R32", "property": "relaxed structure and formation energy", "method": {"name": "r²SCAN+U (U = 1 eV on Cr)", "program": "our DFT code", "known_error": "On oxides and halides with a U in our tests, it missed measured formation enthalpies by 0.03 eV per atom and volumes by 1% on average. Its competing phases and elements may have used any of our builds. Put on one zero, their energies agreed within 0.13 meV per atom in nine of ten, but about one magnetic run in fifty ended in another state."}, "notes": ["A learned potential took the relaxation's first steps, and DFT finished it. No distortion of lower symmetry was looked for, except any that an order of spins or orbitals brings, so the crystal may be unstable against one.", "The values with spin–orbit coupling rest on a further run, with no atom moved and the spins started along c. All the others leave it out. In our tests on six compounds, our DFT code and VASP differed by 0.01 eV per atom on average in the coupling's effect on the formation energy.", "The hull is built from a list of measured and predicted phases of these elements, in the same method. Most of those were relaxed by a learned potential and then loosely by DFT, which in a few left the potential's cell as it was.", "The energies of the metals with a U, and of O₂, F₂ and Cl₂, each have a shift that is fitted to measured formation enthalpies.", "A label such as B1 counts that element's sites, in the structure's order.", "The formation energy is relative to fcc Pb, Cr's fitted energy, α-rhombohedral B and O₂'s fitted energy.", "Our list of phases has no other structure of this formula, so none was compared.", "r²SCAN+U can choose the wrong magnetic order, or give one to a crystal that really has none."], "caution": "Some of these results are doubtful; see the notes after them.", "values": {"formation_energy_eV_per_atom": -2.381, "energy_above_hull_meV_per_atom": 40, "band_gap_eV": 0.0, "states_at_fermi_level_per_eV_per_atom": 0.04, "unenhanced_sommerfeld_coefficient_mJ_per_K2_per_mol_of_atoms": 0.1, "density_g_per_cm3": 5.04, "volume_Å3_per_atom": 9.85, "magnetic_order": "ferromagnetic", "kind_of_order_is_decided_in_this_method": true, "net_moment_μB_per_formula_unit": 8.0, "formation_energy_with_spin_orbit_eV_per_atom": -2.365, "band_gap_with_spin_orbit_eV": 0.0, "states_at_fermi_level_with_spin_orbit_per_eV_per_atom": 0.03, "dimensions_of_bonding": 3, "is_polar": false, "nearest_neighbours_Å": {"B–O": 1.37, "Cr–O": 1.93, "Pb–O": 2.43}, "neighbours": {"Pb": "6 O at 2.43 Å [distorted PbO₆ trigonal prism]", "Cr": "6 O (2 at 1.93, 2 at 2.00 and 2 at 2.01 Å) [CrO₆ octahedron, angles 79 to 96°]", "B1 and B2": "3 O at 1.37 to 1.38 Å", "O1 and O2": "1 B at 1.38 Å and 2 Cr at 2.00 to 2.01 Å", "O3": "1 B at 1.37 Å, 1 Cr at 1.93 Å (B–O–Cr 136°) and 1 Pb at 2.43 Å"}, "shortest_distances_of_other_pairs_Å": {"Cr–Cr": 3.1, "Pb–Cr": 3.76}, "lowest_mixture_of_other_formulas": [{"formula": "CrBO3", "space_group": "R-3c", "share_of_atoms": 0.583, "formation_energy_eV_per_atom": -2.55, "structure_is_from": "the Materials Project"}, {"formula": "PbB4O7", "space_group": "Pmn2_1", "share_of_atoms": 0.2, "formation_energy_eV_per_atom": -2.51, "structure_is_from": "the Materials Project"}, {"formula": "PbCrO(BO3)", "space_group": "Pnma", "share_of_atoms": 0.117, "formation_energy_eV_per_atom": -2.251, "structure_is_from": "the Materials Project"}, {"formula": "PbCrO4", "space_group": "P2_1/c", "share_of_atoms": 0.1, "formation_energy_eV_per_atom": -1.692, "structure_is_from": "the Materials Project"}], "energy_above_that_mixture_meV_per_atom": 40}, "structure": {"cell": {"a": 9.535, "c": 7.509}, "sites": [["Pb", "3a", 0, 0, 0], ["Cr", "9d", 0.5563, 0, 0], ["B", "3b", 0, 0, 0.5], ["B", "9e", 0.4429, 0, 0.5], ["O", "9e", 0.5877, 0, 0.5], ["O", "9e", 0.8551, 0, 0.5], ["O", "18f", 0.0314, 0.2214, 0.1879]], "relaxed_in": "r²SCAN+U (U = 1 eV on Cr)", "before_relaxation": {"source": "a calculated one from the Alexandria database", "space_group": "R32", "cell": {"a": 9.659, "c": 7.658}, "sites": [["Pb", "3a", 0, 0, 0], ["Cr", "9d", 0.5554, 0, 0], ["B", "3b", 0, 0, 0.5], ["B", "9e", 0.4448, 0, 0.5], ["O", "9e", 0.5885, 0, 0.5], ["O", "9e", 0.856, 0, 0.5], ["O", "18f", 0.0292, 0.2199, 0.1857]]}}, "notes_on_the_results": {"notes": ["The states at the Fermi level are averaged over about 0.1 eV. Its bands overlap so little that this average may be what gives it most of them, so they and the Sommerfeld coefficient are only rough.", "Through its 6 O, Pb shares corners with 6 Cr and 6 B. Through its 6 O, Cr shares edges with 2 Cr, and corners with 2 Pb and 6 B. Through its 3 O, B1 shares corners with 6 Cr. Through its 3 O, B2 shares corners with 2 Pb and 4 Cr.", "Occupations of the d shells' natural orbitals, out of 1 for each spin, with U = 1 eV on Cr: Cr, majority 0.98, 0.97, 0.94, 0.30, 0.29 and minority 0.24, 0.23, 0.09, 0.08 × 2.", "The electrons with a U may settle in several states, and this is the lowest that a search found in this cell.", "It has no gap, as the valence and conduction bands overlap, by at least 0.05 eV.", "With spin–orbit coupling it has no gap, as the valence and conduction bands, of both spins together, overlap by at least 0.04 eV. Without it there is none, as they overlap by at least 0.05 eV. The two overlaps come from different k-points, so a change in them needn't all be the coupling's.", "The crystal comes out as a metal with its U, which suits insulators: a U favours moments, and an order of charges or orbitals that would open a gap can be missed."]}, "run_times": {"relaxation_and_ground_state": ["The learned potential PET-OMat, first guess at the structure, which DFT may not use (20 atoms): 6 s on 4 vCPUs (AMD EPYC).", "Our DFT code, r²SCAN+U single point, 6 runs (20 atoms): from 18 s (3×3×3 k-mesh, spin-polarised, light settings) to 68 s (160 k-points, spin-polarised, light settings) on 4 vCPUs, summing to 3.5 min.", "Our DFT code, r²SCAN+U single point, 15 runs (spin-polarised): from 14 s (20 atoms, 180 k-points, light settings) to 7.6 min (80 atoms, 128 k-points) on 16 vCPUs, summing to 18 min.", "Our DFT code, r²SCAN+U search for the lowest filling of the orbitals, 2 runs (20 atoms, 3×3×3 k-mesh, spin-polarised, light settings): 31 to 40 s each on 4 vCPUs (Intel Xeon).", "Our DFT code, r²SCAN+U relaxation, 4 runs (spin-polarised): from 34 s (20 atoms, 6×6×6 k-mesh, 7 steps) to 82 s (80 atoms, 24 k-points, 5 steps) on 16 vCPUs, summing to 4.1 min.", "Our DFT code, r²SCAN+U single point with band energies, 4 runs (20 atoms, 8×8×8 k-mesh, spin-polarised): from 31 s (bands at 164 k-points) to 1.8 min (bands at 463 k-points) on 16 vCPUs, summing to 3.6 min.", "Our DFT code, r²SCAN+U single point with density of states (20 atoms, 100 k-points, 800-point k-mesh for the density of states, spin-polarised): 38 s on 16 vCPUs (Intel Xeon).", "Our DFT code, r²SCAN+U+SOC single point with density of states (20 atoms, 100 k-points, 800-point k-mesh for the density of states): 1.8 min on 16 vCPUs (Intel Xeon).", "Our DFT code, r²SCAN+U+SOC single point with band energies (20 atoms, 100 k-points, bands at 15 k-points): 57 s on 16 vCPUs (Intel Xeon).", "Together these used 8.0 vCPU-hours."]}}